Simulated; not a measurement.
{"formula": "KPa(PO4)2", "space_group": "P-3", "property": "Bader charges", "method": {"name": "r²SCAN, with Bader's analysis of the density", "program": "our DFT code", "known_error": "In our tests on over 100 crystals, our DFT code's and VASP's mean charges of an element differed by 0.01 e in the median, and by about 0.3 e at most, in perchlorates, where our DFT code's match a calculation with all the electrons."}, "notes": ["Sites are numbered by element in the order of the structure's list, and are given only where an element's atoms differ by 0.05 e or more.", "A Bader charge is not an oxidation state: in a salt it's usually smaller, and in an alloy it also counts how the atoms share the space.", "Our own script averages the atoms' charges, and gives any maximum of the density on a bond between two like atoms of a non-metal or metalloid to those atoms.", "The values leave out spin–orbit coupling.", "The remaining notes are on the crystal's structure and ground state.", "Few compounds of Pa have been made, so a missing competing phase is likelier than usual.", "Where empty 5f levels set the gap, that in r²SCAN can be far narrower than a hybrid functional's, and we haven't tested it against measurement.", "With spin–orbit coupling a gap in r²SCAN is usually too narrow, so it needn't be nearer the real one than the gap without."], "structure": {"cell": {"a": 5.214, "c": 8.404}, "sites": [["K", "1a", 0, 0, 0], ["Pa", "1b", 0, 0, 0.5], ["P", "2d", "1/3", "2/3", 0.2691], ["O", "2d", "1/3", "2/3", 0.0935], ["O", "6g", 0.0922, 0.3665, 0.3435]], "relaxed_in": "r²SCAN", "starting_structure": "a calculated one from the Alexandria database"}, "values": {"mean_charges_e": {"K": 0.92, "Pa": 3.15, "P": 3.86, "O": -1.47}, "charges_of_unlike_sites_e": {"O1": -1.53, "O2": -1.45}, "mean_basin_volumes_Å3": {"K": 22.7, "Pa": 15.8, "P": 3.0, "O": 18.2}}, "ground_state": {"method": "r²SCAN", "program": "our DFT code", "energy_above_hull_meV_per_atom": 13, "magnetic_order": "none"}, "notes_on_the_results": {"notes": ["The basins leave out 4% of the cell, where the density is under 0.001 electrons per bohr³."]}, "run_times": {"this_property": ["Our DFT code, r²SCAN single point with Bader charges (12 atoms, 192 k-points): 24 s on 4 vCPUs (Intel Xeon)."]}}